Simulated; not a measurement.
{"material": "amorphous SiO₂/largely crystalline HfO₂ with an oxide layer of 75% Ba and 25% Po", "family": "dipole layers between amorphous silica and largely crystalline hafnia", "design": {"dopant": "Ba", "codopant": "Po", "share": 25}, "added_cations_1e14_per_cm2": {"Ba": 5.44, "Po": 1.81}, "method": "Learned potentials made this structure. NEP89 quenched the two films, and PET-MAD relaxed them, and then, with every mass set to 25 u, melted the middle of the stack at 5000 K, held it at 3200 K for 4.5 ps, cooled it to 1400 K in 9 ps and then to 100 K, and relaxed it. r²SCAN at 500 eV (PAW, Γ point, dipole correction) then relaxed it for up to 12 steps, towards 0.12 eV/Å. Atoms tagged 0 stayed where the potentials put them, and those tagged 2 moved as one body. The undoped stacks' and crystalline oxides' values were calculated beforehand in the DFT code, with the same PAW files. A threshold shift is the vacuum step of a blank, which is the same stack with a layer of HfO₂, less this stack's.", "check_against_measurements": "This method missed its check: for six elements, differences between mean shifts were 0.32 V off, where 0.25 was allowed and predicting no change gives 0.44. That supports a large change's direction, and not its size. The other quantities are unchecked. No measured shift was compared for Ba. No measured shift was compared for Po.", "limits": "There is no silicon channel, gate metal or fixed charge, and the layer was put at the interface by hand. The potentials have no explicit long-range electrostatics. PET-MAD's energies favour large dipoles more than r²SCAN's do, so it probably exaggerates differences between layers. The slab's free faces can set its gap. The melt's height is fixed by an assumed volume for each oxide, which the added thickness mostly repeats.", "note": "This is one small glass. Its step scatters from glass to glass by 0.6 to 1.2 V, depending on the layer, so only the mean of many is a prediction. A state's shares are as the DFT code divides it among the atoms, and another division would give other shares.", "zero_of_the_shifts": "The blank only adds HfO₂ to HfO₂, which should shift nothing, yet its vacuum step lies 0.26 ± 0.05 V from that of the stack with no layer, for an unknown cause. So the zero of these shifts is unsure by about that much, and those from the blank were mostly more negative than the measured ones.", "threshold_shift_of_all_cells_V": {"mean": -1.208, "standard_error": 0.083, "cells": 128, "mean_from_the_stack_with_no_layer": -0.944}, "r2SCAN": {"vacuum_step_hafnia_less_silica_eV": -1.194, "slab_gap_eV": 3.29, "highest_filled_state_shares": {"O": 0.96, "Si": 0.04, "Hf": 0.0, "Po": 0.0, "Ba": 0.0}, "lowest_empty_state_shares": {"O": 0.5, "Si": 0.02, "Hf": 0.01, "Po": 0.44, "Ba": 0.03}, "threshold_shift_V": -0.39, "largest_force_left_eV_per_angstrom": 0.077, "dopants": {"Ba": {"effective_coordination_number": 6.27, "oxygen_bond_angstrom": 2.714, "share_of_its_oxygens_on_Si": 0.38, "share_of_its_oxygens_on_Hf": 0.56}, "Po": {"effective_coordination_number": 3.12, "oxygen_bond_angstrom": 2.026, "share_of_its_oxygens_on_Si": 0.2, "share_of_its_oxygens_on_Hf": 0.2}}, "Si_O_Si_bridges": 46, "oxygens_on_one_Si": 5, "O_O_bonds": 0}, "structure_from_the_learned_potentials": {"cell_angstrom": [10.5, 10.5, 30.0], "elements": "O O Si O O O O Si O O O Si O O O Si O Si Si O O O O O O O Si O Si Si O O O Si O O Si O Si O Si O O O O Si O O Si O Si O O O O Si O O Si O O Si Si O O Si Si O Si Si O O O Hf O Hf O Hf Hf Hf Hf Hf O O O O O Hf O O O O O O O Hf O Hf O Hf O Hf O O Hf O Hf O Hf O O O Hf O O O O Hf O O O O O Hf O Hf Hf O O O Hf O Hf O O O O Hf O Hf O O O O O Po Ba O O Ba O O O O Po Ba Ba Ba O O O Ba", "tags": "011101100111100111110100110110010101000001100110000011000111101100001101111222121222221211121211222122211122121111222122121211211211111122222121111111111111111111", "positions_angstrom": [[8.967, 6.445, 8.484], [9.46, 6.588, 15.019], [1.276, 3.498, 12.216], [4.745, 7.174, 9.821], [9.405, 0.626, 8.37], [8.094, 5.644, 13.031], [9.141, 4.928, 10.58], [9.169, 3.607, 6.615], [5.308, 5.463, 5.656], [8.16, 3.142, 12.258], [8.401, 8.242, 12.949], [8.234, 6.969, 14.036], [1.417, 3.47, 10.592], [7.286, 8.563, 8.247], [1.901, 3.538, 7.897], [0.262, 0.541, 12.465], [7.958, 9.91, 10.817], [1.95, 4.32, 9.304], [9.319, 10.314, 9.825], [2.647, 9.64, 9.984], [4.008, 9.13, 7.736], [3.411, 4.92, 9.556], [6.119, 5.39, 8.089], [0.86, 5.498, 9.157], [3.901, 0.423, 11.83], [6.572, 1.803, 13.981], [3.455, 10.267, 8.732], [5.702, 4.815, 10.241], [2.841, 9.69, 11.578], [6.698, 5.622, 6.537], [3.082, 10.198, 5.575], [10.253, 0.572, 10.896], [2.336, 0.606, 7.908], [7.525, 8.509, 11.58], [7.866, 4.524, 6.19], [1.111, 1.942, 12.718], [9.377, 0.523, 6.743], [7.292, 7.122, 6.181], [1.704, 3.716, 6.294], [3.676, 7.601, 5.441], [1.979, 0.696, 6.313], [1.486, 9.888, 12.442], [5.94, 8.307, 11.952], [3.804, 6.419, 7.621], [4.608, 0.813, 9.255], [4.778, 4.404, 11.431], [6.212, 1.588, 11.339], [8.884, 2.026, 6.291], [8.414, 7.812, 9.158], [9.402, 3.874, 8.2], [4.685, 5.792, 8.812], [0.396, 0.261, 6.166], [4.028, 2.911, 11.071], [2.459, 4.147, 13.055], [2.661, 4.949, 5.731], [9.754, 5.168, 9.105], [0.123, 4.007, 5.933], [10.444, 4.378, 12.69], [6.692, 2.575, 12.548], [4.364, 5.896, 12.151], [7.809, 7.32, 10.555], [7.172, 8.71, 6.614], [8.926, 4.569, 12.117], [5.611, 3.788, 12.787], [8.358, 9.813, 6.244], [4.127, 9.036, 6.12], [3.829, 6.07, 6.038], [2.122, 2.226, 5.737], [4.683, 7.336, 11.409], [4.68, 1.457, 10.783], [5.762, 9.239, 5.948], [9.703, 8.792, 9.387], [0.868, 7.031, 19.966], [7.71, 3.452, 18.896], [3.654, 3.925, 16.758], [3.942, 9.37, 23.024], [0.44, 5.489, 24.504], [2.189, 1.534, 24.128], [2.422, 5.632, 17.004], [7.437, 4.126, 23.034], [5.48, 5.307, 20.408], [2.19, 6.786, 24.132], [9.18, 5.536, 22.553], [7.442, 7.934, 24.559], [9.178, 0.286, 22.541], [0.44, 7.932, 24.555], [3.894, 9.578, 20.959], [0.439, 4.123, 23.03], [7.549, 9.654, 20.838], [2.06, 0.31, 15.816], [4.87, 10.22, 14.98], [5.692, 8.256, 22.744], [7.34, 4.472, 20.721], [2.189, 5.535, 22.549], [3.935, 6.789, 21.039], [9.474, 5.519, 16.89], [7.437, 2.681, 24.557], [7.439, 9.372, 23.024], [9.186, 3.01, 22.741], [2.247, 5.67, 20.453], [9.189, 8.256, 22.74], [0.438, 9.371, 23.026], [7.434, 0.239, 24.499], [0.651, 4.368, 20.97], [4.236, 8.076, 19.572], [0.436, 9.632, 20.789], [9.185, 1.535, 24.127], [5.688, 3.009, 22.743], [2.138, 0.437, 20.363], [5.691, 5.538, 22.551], [4.061, 1.495, 20.116], [9.308, 2.059, 18.692], [0.439, 3.166, 19.397], [3.392, 6.277, 15.441], [3.941, 0.236, 24.497], [2.191, 3.006, 22.738], [0.44, 2.679, 24.55], [9.23, 0.412, 20.222], [5.687, 0.286, 22.539], [3.94, 7.931, 24.555], [7.21, 1.624, 19.899], [2.19, 8.256, 22.74], [5.613, 3.891, 18.844], [5.691, 6.785, 24.137], [5.391, 9.648, 18.817], [3.722, 2.938, 18.557], [5.687, 1.532, 24.127], [5.996, 6.976, 19.401], [3.827, 4.21, 20.825], [0.431, 0.239, 24.497], [5.728, 0.373, 20.4], [7.806, 4.346, 16.956], [0.592, 8.332, 18.529], [3.295, 6.583, 18.608], [7.702, 0.006, 15.959], [0.366, 1.626, 20.728], [7.436, 5.489, 24.515], [9.188, 6.786, 24.136], [3.936, 2.678, 24.557], [3.94, 4.123, 23.031], [2.187, 0.284, 22.544], [9.354, 7.176, 17.984], [3.939, 5.488, 24.506], [0.677, 4.656, 16.471], [4.27, 1.41, 17.239], [3.614, 10.071, 16.813], [1.678, 6.614, 13.747], [1.3, 7.434, 16.945], [9.714, 0.35, 13.628], [5.611, 5.113, 15.331], [3.408, 8.224, 12.01], [9.458, 4.593, 18.869], [1.91, 1.803, 18.758], [9.634, 9.842, 18.513], [6.778, 10.22, 14.257], [3.431, 2.197, 14.493], [8.751, 6.783, 20.471], [10.077, 1.036, 16.186], [6.953, 7.371, 14.937], [2.408, 9.477, 18.801], [2.098, 4.343, 18.83], [7.348, 8.59, 17.549]]}, "structure_after_r2SCAN": {"cell_angstrom": [10.5, 10.5, 30.0], "elements": "O O Si O O O O Si O O O Si O O O Si O Si Si O O O O O O O Si O Si Si O O O Si O O Si O Si O Si O O O O Si O O Si O Si O O O O Si O O Si O O Si Si O O Si Si O Si Si O O O Hf O Hf O Hf Hf Hf Hf Hf O O O O O Hf O O O O O O O Hf O Hf O Hf O Hf O O Hf O Hf O Hf O O O Hf O O O O Hf O O O O O Hf O Hf Hf O O O Hf O Hf O O O O Hf O Hf O O O O O Po Ba O O Ba O O O O Po Ba Ba Ba O O O Ba", "tags": "011101100111100111110100110110010101000001100110000011000111101100001101111222121222221211121211222122211122121111222122121211211211111122222121111111111111111111", "positions_angstrom": [[8.967, 6.445, 8.484], [9.9, 6.548, 14.802], [1.378, 3.437, 12.144], [4.778, 7.21, 9.792], [9.405, 0.626, 8.37], [8.246, 5.552, 13.063], [9.218, 4.995, 10.6], [9.169, 3.607, 6.615], [5.308, 5.463, 5.656], [8.247, 3.126, 12.076], [8.534, 8.173, 12.908], [8.535, 6.898, 14.003], [1.407, 3.394, 10.521], [7.286, 8.563, 8.247], [1.901, 3.538, 7.897], [0.334, 0.534, 12.387], [8.015, 9.898, 10.852], [1.941, 4.318, 9.292], [9.338, 10.306, 9.813], [2.653, 9.636, 9.979], [4.008, 9.13, 7.736], [3.37, 4.964, 9.586], [6.119, 5.39, 8.089], [0.86, 5.498, 9.157], [3.912, 0.443, 11.817], [6.808, 1.98, 13.924], [3.455, 10.267, 8.732], [5.638, 4.834, 10.191], [2.881, 9.697, 11.566], [6.698, 5.622, 6.537], [3.082, 10.198, 5.575], [10.307, 0.582, 10.84], [2.336, 0.606, 7.908], [7.582, 8.474, 11.596], [7.866, 4.524, 6.19], [1.206, 1.9, 12.691], [9.377, 0.523, 6.743], [7.292, 7.122, 6.181], [1.704, 3.716, 6.294], [3.676, 7.601, 5.441], [1.979, 0.696, 6.313], [1.506, 9.857, 12.407], [6.009, 8.286, 11.976], [3.804, 6.419, 7.621], [4.608, 0.813, 9.255], [4.707, 4.429, 11.393], [6.233, 1.572, 11.328], [8.884, 2.026, 6.291], [8.414, 7.812, 9.158], [9.402, 3.874, 8.2], [4.685, 5.792, 8.812], [0.396, 0.261, 6.166], [4.052, 2.903, 11.002], [2.64, 4.104, 12.837], [2.661, 4.949, 5.731], [9.754, 5.168, 9.105], [0.123, 4.007, 5.933], [10.559, 4.282, 12.677], [6.766, 2.645, 12.426], [4.373, 5.936, 12.098], [7.823, 7.304, 10.547], [7.172, 8.71, 6.614], [9.06, 4.524, 12.099], [5.671, 3.826, 12.676], [8.358, 9.813, 6.244], [4.127, 9.036, 6.12], [3.829, 6.07, 6.038], [2.122, 2.226, 5.737], [4.751, 7.362, 11.383], [4.7, 1.455, 10.764], [5.762, 9.239, 5.948], [9.711, 8.783, 9.381], [1.557, 6.816, 19.633], [8.357, 3.227, 18.587], [4.22, 3.702, 16.508], [4.636, 9.128, 22.694], [1.134, 5.247, 24.174], [2.883, 1.291, 23.798], [3.03, 5.435, 16.699], [8.131, 3.884, 22.704], [6.158, 5.104, 20.069], [2.884, 6.544, 23.802], [9.874, 5.294, 22.223], [8.136, 7.692, 24.229], [9.872, 0.043, 22.211], [1.134, 7.69, 24.225], [4.59, 9.337, 20.638], [1.133, 3.881, 22.7], [8.245, 9.435, 20.494], [2.602, 0.168, 15.593], [5.373, 10.212, 14.683], [6.386, 8.014, 22.414], [8.017, 4.245, 20.386], [2.882, 5.293, 22.219], [4.627, 6.557, 20.703], [10.09, 5.322, 16.605], [8.131, 2.439, 24.227], [8.133, 9.13, 22.695], [9.88, 2.768, 22.411], [2.916, 5.461, 20.132], [9.883, 8.014, 22.41], [1.132, 9.129, 22.696], [8.128, -0.003, 24.169], [1.316, 4.172, 20.663], [4.909, 7.861, 19.23], [1.093, 9.389, 20.456], [9.879, 1.293, 23.797], [6.382, 2.767, 22.413], [2.83, 0.2, 20.043], [6.385, 5.296, 22.221], [4.727, 1.264, 19.826], [9.969, 1.836, 18.452], [1.098, 2.945, 19.135], [3.98, 5.997, 15.137], [4.635, -0.006, 24.168], [2.885, 2.764, 22.408], [1.134, 2.437, 24.22], [9.928, 0.177, 19.928], [6.381, 0.044, 22.209], [4.634, 7.688, 24.225], [7.819, 1.416, 19.541], [2.884, 8.014, 22.41], [6.288, 3.724, 18.475], [6.385, 6.543, 23.807], [6.038, 9.435, 18.488], [4.365, 2.744, 18.316], [6.381, 1.29, 23.798], [6.688, 6.765, 19.071], [4.502, 3.976, 20.44], [1.125, -0.004, 24.167], [6.398, 0.139, 20.072], [8.49, 4.086, 16.639], [1.265, 8.136, 18.209], [3.971, 6.364, 18.271], [8.106, 0.144, 15.887], [1.056, 1.392, 20.452], [8.13, 5.247, 24.185], [9.882, 6.544, 23.806], [4.63, 2.436, 24.227], [4.634, 3.88, 22.701], [2.88, 0.041, 22.215], [10.023, 6.98, 17.703], [4.633, 5.246, 24.176], [1.281, 4.518, 16.049], [4.886, 1.233, 16.982], [4.231, 9.939, 16.457], [2.04, 6.574, 13.683], [1.946, 7.27, 16.588], [9.749, 0.36, 13.534], [6.252, 4.837, 15.305], [3.491, 8.264, 11.996], [10.134, 4.37, 18.529], [2.57, 1.599, 18.482], [10.354, 9.672, 18.172], [7.323, 10.48, 14.125], [3.75, 2.222, 14.361], [9.441, 6.554, 20.158], [10.638, 0.933, 16.035], [7.365, 7.2, 15.048], [3.078, 9.244, 18.515], [2.702, 4.142, 18.518], [8.027, 8.469, 17.281]]}, "run_times": ["melt and quench of 2 cells with the learned potential PET-MAD, 64 runs (162 atoms): 1,970 to 12,846 s each on 4 vCPUs (AMD EPYC, Intel Xeon).", "r²SCAN relaxation, 128 runs (162 atoms): 371 to 2,532 s each on 16 vCPUs (AMD EPYC, Intel Xeon).", "HSE06 single point, 4 runs (162 atoms): 584 to 1,464 s each on 16 vCPUs (AMD EPYC, Intel Xeon)."]}